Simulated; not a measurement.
{"property": "migration barrier, by several methods", "host": "ZrO2", "host_structure": "tetragonal", "defect": "interstitial N", "charge": 3, "unpaired_electrons": 0, "definition": "The highest point of the lowest path that was found on which the guest can travel without end in at least one direction, counted from the defect's lowest form (a form is a relaxed local minimum), at a fixed charge and spin. As for diffusion in equilibrium, the path needn't pass through that form, though a guest that starts there has to get out of it first. The guest may take a host atom's site while that atom stays beside it (within 3.3 Å for the lowest form, unless the path has a lower one, and about 4.7 Å on the way, or 0.3 Å more in the larger cell). It leaves out the energy to form the defect, and any trapping at others. That path is r²SCAN's, for travel in all three dimensions. A rough first look in r²SCAN tried the charges +3, +1, −1 and −3. This one was taken as the lowest of those over part of the gap. It needn't be the stable one at a given Fermi level.", "in_every_method": "The structures are r²SCAN's, in fixed supercells on the host's r²SCAN lattice, and the other methods' values are at those. A method shares the doubts of those that it builds on. There is no zero-point, thermal or spin–orbit term, and the two functionals have no added dispersion term. The values are for supercells with no spin polarisation, and a state with opposite moments on two parts of the defect can be lower. A charged cell has a uniform background, and no correction, which would nearly cancel in a barrier.", "check_against_measurements": "The only measured barriers of interstitials in oxides were of H, Li and He in TiO₂, SnO₂ and In₂O₃. The methods agreed far better with each other than with those. The search can miss a lower form or path, which no later method would mend, and a measured barrier can include trapping or be along a harder direction.", "methods": [{"method": "r²SCAN", "program": "dft", "how": "Plane-wave PAW DFT, on the host's r²SCAN lattice, with the supercell fixed and all atoms free. Forms were relaxed from many starts and joined by climbing-image elastic bands, in r²SCAN at 420 eV, in 96 sites with one mean-value k-point. The search then went on from its low forms and hops in 216 sites with the Γ point. In all it took 112 relaxations and 112 bands in r²SCAN. r²SCAN's barrier is from single points on the deciding structures, at 520 eV with one mean-value k-point. Those runs were made earlier, and aren't among the times below.", "known_error": "It missed 5 measured barriers in oxides by 0.42 eV on average (at worst 1.16 too low).", "doubts": ["Some of these results are doubtful; see the notes after them."], "barrier_eV": 0.93, "notes_on_the_results": {"doubts": ["The lowest form's or the saddle's largest moves, in the smaller cell and then in HSE06, add up to over 0.8 Å, so HSE06's value is less sure. That was in the earlier runs, in which HSE06 also relaxed the structures."]}}, {"method": "HSE06", "program": "dft", "how": "r²SCAN's value, plus the change from r²SCAN to HSE06 in self-consistent single points, in 96 sites at 520 eV with one mean-value k-point.", "known_error": "It missed 5 measured barriers in oxides by 0.44 eV on average (at worst 1.17 too low).", "doubts": ["Some of these results are doubtful; see the notes after them."], "barrier_eV": 1.16, "notes_on_the_results": {"doubts": ["In earlier runs, with structures that HSE06 relaxed itself, its barrier was 1.01 eV, so r²SCAN's may not suit this or the later methods."]}}, {"method": "RPA+ on r²SCAN's orbitals", "program": "dft", "how": "r²SCAN's value, plus the change from r²SCAN to exact exchange with random-phase correlation and a local short-range correction, evaluated once on r²SCAN's orbitals. That is for the whole cell of 96 sites at 500 eV, without the cores' correlation, at the one k-point (½, ½, 0).", "known_error": "It missed 5 measured barriers in oxides by 0.47 eV on average (at worst 1.16 too low). Another k-point moved its change by up to 0.24 eV in a test with a small gap, and by 0.03 or less in four others.", "barrier_eV": 0.92, "each_run_with_its_scf": ["29.0 minutes on 32 vCPUs, with 26 GiB", "36.8 minutes on 32 vCPUs, with 26 GiB"]}, {"method": "RPA+ on HSE06's orbitals", "program": "dft", "how": "HSE06's value, plus the change from HSE06 to exact exchange with random-phase correlation and a local short-range correction, evaluated once on HSE06's orbitals. That is for the whole cell of 96 sites at 500 eV, without the cores' correlation, at the one k-point (½, ½, 0).", "known_error": "It missed 5 measured barriers in oxides by 0.47 eV on average (at worst 1.16 too low). Other k-points moved its change by up to 0.05 eV in five hops in Si and Ge.", "barrier_eV": 0.96, "each_run_with_its_scf": ["38.4 minutes on 32 vCPUs, with 38 GiB", "35.2 minutes on 32 vCPUs, with 38 GiB"]}, {"method": "CCSD(T) embedded in RPA+", "program": "dft", "how": "The value in RPA+ on HSE06's orbitals, plus the change when coupled cluster with singles, doubles and perturbative triples replaces it for 50 electrons on and around 1 N, 3 O and 3 Zr, in the same cell and at the same k-point. It keeps about 8 to 11 virtual natural orbitals for each occupied one, with an MP2 correction for more. The rest of the crystal stays in RPA+.", "known_error": "It missed 5 measured barriers in oxides by 0.46 eV on average (at worst 1.13 too low). A larger region or more virtual orbitals moved it by up to 0.03 eV in five simple closed-shell hops.", "barrier_eV": 0.95, "each_run_with_its_scf_and_rpa": ["65.5 minutes on 32 vCPUs, with 38 GiB", "77.3 minutes on 32 vCPUs, with 38 GiB"]}], "warnings_in_those_runs": {"correlation_precision": "With these settings, the correlated method runs partly below double precision."}, "structures": {"about": "r²SCAN's places in the smaller cell, in Å, of the atoms near the change, at the minimum and then at the saddle, where like atoms are paired by nearness. The saddle needn't lie beside the minimum, so the arrows needn't show a single hop, and an atom's periodic image may be nearer to the guest than the place that is shown. A star marks CCSD(T)'s region.", "unit_cell_ang": [[3.601, 0.0, 0.0], [0.0, 3.601, 0.0], [0.0, 0.0, 5.227]], "supercell_ang": [[0.0, 0.0, 10.454], [7.202, 7.202, 5.227], [-7.202, 7.202, -5.227]], "atoms": ["N* 0.00 0.00 0.00 → 0.04 -0.07 0.58", "O* 0.14 -1.23 0.09 → 0.18 -0.91 -0.36", "O* -1.29 -3.03 0.67 → -0.90 -2.96 0.55", "O* -0.79 0.49 0.83 → -0.88 0.76 0.34", "Zr* -0.94 -4.82 1.49 → -0.94 -4.79 1.49", "Zr* -1.17 -1.43 1.93 → -1.13 -1.44 1.92", "Zr* 1.05 0.97 -1.57 → 0.98 0.91 -1.53", "Zr -2.77 -2.85 -1.03 → -2.77 -2.83 -1.07", "Zr -0.94 2.69 1.44 → -1.00 2.67 1.55", "O -0.98 0.66 -2.07 → -0.97 0.75 -2.24", "Zr 0.94 -3.03 -1.27 → 0.85 -3.08 -1.18", "O -1.06 0.38 3.25 → -1.03 0.51 3.03", "O 0.93 -1.07 -2.58 → 0.91 -1.05 -2.70", "O 2.42 0.56 0.28 → 2.42 0.53 0.31", "O -2.57 2.41 -0.09 → -2.65 2.44 -0.05", "O -2.87 -4.77 -0.11 → -2.77 -4.69 -0.11", "O 0.64 2.49 -0.22 → 0.81 2.50 -0.19", "Zr -2.89 0.69 -1.24 → -2.81 0.69 -1.22", "O 0.85 -1.22 2.53 → 0.86 -1.34 2.58", "O -2.74 -1.00 0.04 → -2.66 -1.04 0.07", "O 0.78 -4.72 -0.10 → 0.85 -4.79 -0.07", "O -0.96 -2.85 -2.01 → -0.98 -2.89 -2.10", "O -0.99 -2.89 3.33 → -1.01 -2.94 3.25", "O 2.37 -2.78 0.37 → 2.37 -2.81 0.42", "O 0.80 2.28 2.42 → 0.81 2.39 2.46", "O -2.67 -4.70 2.56 → -2.70 -4.66 2.51", "Zr 2.73 -1.11 1.56 → 2.72 -1.14 1.60", "O 0.83 -4.65 2.54 → 0.83 -4.68 2.56", "O -2.68 2.43 2.52 → -2.75 2.49 2.56", "O -3.02 -1.29 2.73 → -2.95 -1.24 2.74", "O -4.55 -2.86 0.46 → -4.52 -2.85 0.44"]}, "run_times": ["r²SCAN single point, in the DFT code, 2 runs (97 atoms): 10 to 12 s each on 16 vCPUs (AMD EPYC).", "HSE06 single point, in the DFT code, 2 runs (97 atoms): 57 to 65 s each on 16 vCPUs (AMD EPYC).", "RPA+ single point on r²SCAN's orbitals, in the DFT code, 2 runs (97 atoms): 1,744 to 2,210 s each on 32 vCPUs (AMD EPYC).", "RPA+ single point on HSE06's orbitals, in the DFT code, 2 runs (97 atoms): 2,111 to 2,304 s each on 32 vCPUs (AMD EPYC).", "CCSD(T) within RPA+ single point on HSE06's orbitals, in the DFT code, 2 runs (97 atoms): 3,930 to 4,640 s each on 32 vCPUs (AMD EPYC)."]}